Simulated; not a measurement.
{"formula": "ZrCuSn", "space_group": "Pnma", "property": "orbital make-up of the electronic states", "method": {"name": "r²SCAN, with Löwdin's projections of the states", "program": "our DFT code", "known_error": "In our tests on 61 crystals, our DFT code and VASP agreed within 0.05 eV on a centre and 1 point on a share nine times in ten, but another choice of orbitals often changes a share by 10 to 60% of itself, and typically moves a centre by 0.1 eV, or by 0.3 for an early metal's d and 0.7 for a metal's p."}, "notes": ["Our DFT code projects the states on free atoms' orbitals, made orthogonal by Löwdin's method, and our own script averages over energy, so counts and shares are approximate.", "A shell's centre is the mean energy of the middle 80% of its filled states, over all its element's atoms, and its marks are the means around their 10% and 90% points. Its count includes its share of the bonds, so a formally empty shell has one too.", "Energies are from the Fermi level, and states are counted down to −12 eV, or −17 for Zr 4d, Sn 5s and Sn 5p. A shell may have gaps between its marks, so its centre is a mean and needn't be a level. Weight in a distant band can pull a mark far out, and the centre too.", "Densities of states are of both spins, and are converged to about 5%, except beside narrow peaks and in dips. Those at the Fermi level are averaged over about 0.1 eV, so beside a steep edge they take in its tail.", "The rest of the states lies in shells that aren't named, such as most elements' outer s, or in no orbital, as between the atoms. Most metals' empty p shells aren't projected on, so their neighbours' counts and shares take in part of that weight.", "These states are calculated without spin–orbit coupling, which would split Sn 5p."], "caution": "The crystal's structure or ground state is in some doubt; see the notes after the results.", "values": {"filled_shells": {"Zr 4d": {"electrons_per_atom": 3.2, "centre_eV": -2.05, "lower_mark_eV": -5.9, "upper_mark_eV": -0.3}, "Cu 3d": {"electrons_per_atom": 9.7, "centre_eV": -3.6, "lower_mark_eV": -4.3, "upper_mark_eV": -2.6}, "Sn 5s": {"electrons_per_atom": 1.3, "centre_eV": -8.4, "lower_mark_eV": -9.8, "upper_mark_eV": -4.4}, "Sn 5p": {"electrons_per_atom": 3.2, "centre_eV": -3.28, "lower_mark_eV": -5.6, "upper_mark_eV": -1.2}}, "states_at_the_fermi_level_per_eV_per_atom": 0.38, "mean_states_per_eV_per_atom_in_ranges_from_the_fermi_level": {"−1.5 to 0 eV": 0.54, "−0.3 to 0 eV": 0.42, "0 to 0.3 eV": 0.35, "0 to 1.5 eV": 0.5}, "shares_at_the_fermi_level_percent": {"Zr 4d": 74, "Sn 5p": 9, "Cu 3d": 7, "Sn 5s": 1, "the rest": 9}, "states_at_the_fermi_level_per_eV_per_atom_of_its_element": {"Zr 4d": 0.86, "Cu 3d": 0.082, "Sn 5s": 0.006, "Sn 5p": 0.1}}, "structure": {"cell": {"a": 6.693, "b": 4.332, "c": 7.711}, "sites": [["Zr", "4c", 0.0006, 0.25, 0.2129], ["Cu", "4c", 0.3065, 0.25, 0.9129], ["Sn", "4c", 0.2191, 0.25, 0.5871]], "relaxed_in": "r²SCAN", "starting_structure": "a calculated one from the Materials Project"}, "ground_state": {"method": "r²SCAN", "program": "our DFT code", "energy_above_hull_meV_per_atom": 0, "magnetic_order": "none"}, "notes_on_the_results": {"notes": ["Within 1.5 eV of the Fermi level the density of states, per eV and atom and averaged over about 0.1 eV, is highest (0.95) at the upper end of that range. Within 1.5 eV of the Fermi level it is lowest (0.34) at +0.15 eV.", "The remaining notes are on the crystal's structure and ground state.", "Learned potentials relaxed some other structures of this formula and put them higher, and DFT didn't calculate them, so one may still be lower."]}, "run_times": {"this_property": ["Our DFT code, r²SCAN single point with density of states (12 atoms, 240 k-points, 1,350-point k-mesh for the density of states): 38 s on 16 vCPUs (AMD EPYC)."]}}